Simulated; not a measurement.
{"formula": "K2PbNpCl8", "space_group": "P2/m", "property": "Bader charges", "method": {"name": "r²SCAN+U (U = 1 eV on Np), with Bader's analysis of the density", "program": "our DFT code", "known_error": "In our tests on over 100 crystals, our DFT code's and VASP's mean charges of an element differed by 0.01 e in the median, and by about 0.3 e at most, in perchlorates, where our DFT code's match a calculation with all the electrons."}, "notes": ["Sites are numbered by element in the order of the structure's list, and are given only where an element's atoms differ by 0.05 e or more.", "A Bader charge is not an oxidation state: in a salt it's usually smaller, and in an alloy it also counts how the atoms share the space.", "Our own script averages the atoms' charges, and gives any maximum of the density on a bond between two like atoms of a non-metal or metalloid to those atoms.", "The values leave out spin–orbit coupling.", "The remaining notes are on the crystal's structure and ground state.", "The ground state's moments on neptunium are the spins alone, without the orbital moments that spin–orbit coupling brings. The real moments on neptunium, and their order, may be quite different, or they may vanish.", "r²SCAN+U can choose the wrong magnetic order, or give one to a crystal that really has none."], "caution": "The crystal's structure or ground state is in some doubt; see the notes after the results.", "structure": {"cell": {"a": 6.59, "b": 8.784, "c": 7.106, "beta": 91.76}, "sites": [["K", "2i", 0, 0.2481, 0], ["Pb", "1g", 0.5, 0, 0.5], ["Np", "1h", 0.5, 0.5, 0.5], ["Cl", "2m", 0.2474, 0, 0.1827], ["Cl", "2n", 0.276, 0.5, 0.1927], ["Cl", "4o", 0.277, 0.2789, 0.6364]], "relaxed_in": "r²SCAN+U (U = 1 eV on Np)", "starting_structure": "a calculated one from the Alexandria database"}, "values": {"mean_charges_e": {"K": 0.87, "Pb": 1.37, "Np": 2.37, "Cl": -0.69}, "charges_of_unlike_sites_e": {"Cl1": -0.76, "Cl2": -0.67, "Cl3": -0.66}, "mean_basin_volumes_Å3": {"K": 22.0, "Pb": 25.8, "Np": 18.5, "Cl": 37.3}}, "ground_state": {"method": "r²SCAN+U", "program": "our DFT code", "energy_above_hull_meV_per_atom": 64, "magnetic_order": "ferromagnetic", "kind_of_order_is_decided_in_this_method": false}, "notes_on_the_results": {"notes": ["The basins leave out 6% of the cell, where the density is under 0.001 electrons per bohr³.", "The remaining notes are on the crystal's structure and ground state.", "The magnetic order is undecided, since the lowest states are too close to rank with confidence."]}, "run_times": {"this_property": ["Our DFT code, r²SCAN+U single point with Bader charges (12 atoms, 96 k-points, spin-polarised): 67 s on 16 vCPUs (Intel Xeon)."]}}